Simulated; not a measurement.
{"formula": "NH4NaPO3F·H2O", "space_group": "Pc", "property": "dielectric response", "method": {"name": "r²SCAN perturbation theory for the field, and r²SCAN+rVV10 finite displacements for the vibrations, at 0 K", "program": "dft"}, "notes": ["Harmonic stretches of bonds to H lie several per cent above the real ones.", "Any group that turns in the real crystal, and would add to the static permittivity, is held here in one orientation.", "The indices and the reflectance, at normal incidence, hold well below the gap and above the vibrations, and the polarisability is by Clausius and Mossotti's relation. A single permittivity is a mean over directions, and the single index and the reflectance follow from the mean electronic permittivity. The principal indices are listed lowest first, and the birefringence is their spread.", "Tensors have x along a and y in the plane of a and b, and a Born tensor is that of the atom at its site's listed position, with a row for each direction of the field. An element's sites are numbered in the structure's order.", "The listed frequencies are harmonic, at Γ and transverse, with each degenerate set given once. Stability away from Γ wasn't calculated.", "The static permittivity is for a cell that keeps its shape, so it leaves out any part from a piezoelectric strain.", "The remaining notes are on the crystal's structure and ground state.", "The gap in r²SCAN+rVV10 is typically 20 to 30% too narrow, by our tests."], "structure": {"cell": {"a": 4.842, "b": 8.878, "c": 7.623, "beta": 128.04}, "sites": [["Na", "2a", 0, 0.0394, 0], ["P", "2a", 0.3959, 0.2195, 0.5108], ["O", "2a", 0.067, 0.1735, 0.2853], ["O", "2a", 0.3378, 0.2222, 0.9889], ["O", "2a", 0.4387, 0.3883, 0.5517], ["O", "2a", 0.471, 0.128, 0.7024], ["N", "2a", 0.8935, 0.4476, 0.0109], ["H", "2a", -0.0213, 0.3527, 0.1092], ["H", "2a", 0.1039, 0.494, 0.5415], ["H", "2a", 0.3513, 0.1976, 0.8692], ["H", "2a", 0.5797, 0.2092, 0.1217], ["H", "2a", 0.7329, 0.4155, 0.8447], ["H", "2a", 0.7461, 0.4863, 0.5376], ["F", "2a", 0.7088, 0.1771, 0.5]], "relaxed_in": "r²SCAN+rVV10", "starting_structure": "a measured one from the Crystallography Open Database"}, "values": {"static_permittivity": 5.19, "electronic_permittivity": 2.19, "ionic_permittivity": 3.0, "refractive_index": 1.48, "principal_refractive_indices": [1.469, 1.471, 1.497], "birefringence": 0.028, "reflectance_below_the_gap": 0.037, "electronic_polarisability_Å3_per_formula_unit": 8.74, "static_permittivity_tensor": [[5.22, 0, -0.6], [0, 5.11, 0], [-0.6, 0, 5.25]], "electronic_permittivity_tensor": [[2.16, 0, -0.01], [0, 2.16, 0], [-0.01, 0, 2.24]], "born_charges_e": [{"site": "Na", "mean": 1.09, "tensor": [[1.04, 0.01, 0.01], [-0.09, 1.17, -0.01], [0, 0.02, 1.04]]}, {"site": "P", "mean": 3.11, "tensor": [[2.77, 0.17, 0.02], [0.03, 3.19, -0.02], [0.04, 0.16, 3.37]]}, {"site": "O1", "mean": -1.51, "tensor": [[-1.17, -0.14, -0.33], [-0.11, -1.29, -0.08], [-0.35, -0.12, -2.08]]}, {"site": "O2", "mean": -0.99, "tensor": [[-0.98, -0.01, 0.05], [-0.04, -0.88, -0.03], [0.08, -0.05, -1.13]]}, {"site": "O3", "mean": -1.6, "tensor": [[-1.32, -0.07, -0.02], [-0.13, -2.05, -0.26], [-0.02, -0.25, -1.42]]}, {"site": "O4", "mean": -1.46, "tensor": [[-1.21, -0.17, 0.34], [-0.12, -1.37, 0.34], [0.34, 0.29, -1.79]]}, {"site": "N", "mean": -0.78, "tensor": [[-0.77, 0, 0.01], [-0.01, -0.73, -0.07], [0.02, 0.03, -0.85]]}, {"site": "H1", "mean": 0.48, "tensor": [[0.25, 0.04, -0.05], [0.05, 0.61, -0.28], [-0.06, -0.37, 0.56]]}, {"site": "H2", "mean": 0.51, "tensor": [[0.79, -0.36, 0.05], [-0.43, 0.5, -0.04], [0.04, -0.04, 0.24]]}, {"site": "H3", "mean": 0.56, "tensor": [[0.61, -0.09, -0.3], [-0.03, 0.35, 0.08], [-0.36, 0.14, 0.7]]}, {"site": "H4", "mean": 0.51, "tensor": [[0.57, 0, 0.2], [0.03, 0.35, -0.02], [0.26, -0.05, 0.62]]}, {"site": "H5", "mean": 0.55, "tensor": [[0.23, 0.01, 0.03], [0.01, 0.3, 0.31], [0.01, 0.23, 1.12]]}, {"site": "H6", "mean": 0.53, "tensor": [[0.83, 0.41, -0.06], [0.47, 0.53, -0.04], [-0.05, -0.04, 0.24]]}, {"site": "F", "mean": -1.0, "tensor": [[-1.66, 0.29, 0.04], [0.31, -0.7, -0.02], [0.04, -0.02, -0.63]]}], "infrared_active_frequencies_cm-1": [59, 76, 86, 90, 98, 104, 120, 127, 135, 148, 152, 168, 175, 180, 188, 193, 199, 199, 217, 221, 230, 240, 252, 269, 270, 274, 281, 379, 380, 390, 391, 456, 460, 473, 480, 494, 508, 512, 528, 533, 536, 540, 542, 552, 553, 680, 684, 724, 731, 772, 783, 999, 1000, 1124, 1143, 1163, 1171, 1445, 1474, 1493, 1494, 1517, 1551, 1682, 1684, 1729, 1746, 1753, 1781, 3077, 3097, 3133, 3140, 3177, 3203, 3281, 3286, 3474, 3479, 3593, 3595], "permittivity_that_each_adds": [0.02, 0.07, 0.03, 0.22, 0.0, 0.12, 0.01, 0.07, 0.06, 0.05, 0.04, 0.03, 0.04, 0.07, 0.28, 0.01, 0.0, 0.33, 0.19, 0.0, 0.25, 0.15, 0.11, 0.05, 0.0, 0.12, 0.04, 0.0, 0.01, 0.0, 0.0, 0.0, 0.01, 0.0, 0.02, 0.01, 0.0, 0.06, 0.0, 0.01, 0.01, 0.03, 0.01, 0.01, 0.01, 0.01, 0.01, 0.09, 0.0, 0.06, 0.0, 0.01, 0.01, 0.06, 0.08, 0.0, 0.01, 0.01, 0.0, 0.0, 0.01, 0.0, 0.0, 0.0, 0.01, 0.0, 0.0, 0.0, 0.0, 0.02, 0.0, 0.01, 0.0, 0.01, 0.0, 0.0, 0.01, 0.01, 0.0, 0.01, 0.0], "other_optical_frequencies_cm-1": [], "highest_polar_longitudinal_frequency_cm-1": 3613}, "ground_state": {"method": "r²SCAN+rVV10", "program": "dft", "energy_above_hull_meV_per_atom": 18, "magnetic_order": "none"}, "notes_on_the_results": {"notes": ["Light that passes straight through the layers has indices of 1.469 and 1.497, which differ by 0.028.", "For a field straight across the layers the static permittivity is 5.11. Of the 3.00 that the ions add to the mean permittivity, 0.33 comes from the vibration at 199 cm⁻¹ (kinetic energy 44% O, 20% N and 19% Na), 0.28 from that at 188 cm⁻¹ (40% N, 19% O, 16% F, 13% H and 12% Na) and 0.25 from that at 230 cm⁻¹ (38% N, 34% O, 14% Na and 11% H). The lowest vibration that adds 0.1 or more is at 90 cm⁻¹ (68% O, 14% N and 10% F), and adds 0.22. The polar vibrations' mean frequency, weighted by what each adds and taken over inverse squares, is 178 cm⁻¹. That leaves out those under 86 cm⁻¹, which together add only 0.09.", "The lowest optical vibration's kinetic energy is 49% O, 23% F and 18% P, and the highest one's 94% H."], "on_the_method": {"known_error": "In our tests against measurements, in r²SCAN, electronic permittivities of main-group and closed-shell compounds were typically 4% too high (65 crystals), and static ones under 20 were 4% off (85, mostly measured at room temperature), but no tested crystal was molecular or hydrogen-bonded."}}, "run_times": {"this_property": ["r²SCAN+rVV10 finite-difference Γ-point phonons with their ground state (28 atoms, 36 k-points): 3.8 min on 16 vCPUs (AMD EPYC).", "r²SCAN DFPT permittivity and Born charges with their ground state (28 atoms, 36 k-points, further k-points of its own for the field's response): 19 s on 16 vCPUs (AMD EPYC).", "Together these used 66 vCPU-minutes."]}}